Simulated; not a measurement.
{"formula": "KCa(NH2)3", "space_group": "P2_1/c", "property": "band gap", "method": {"name": "HSE06, without phonons or spin–orbit coupling, but for the values that name the coupling", "program": "dft", "known_error": "In our tests on 150 semiconductors to which it gave 1 to 4 eV, HSE06 missed the measured gap by 0.3 eV on average, and was up to about 1 eV too narrow in ionic ones."}, "notes": ["Coordinates of k are in the reciprocal axes of the conventional cell."], "structure": {"cell": {"a": 6.638, "b": 11.503, "c": 6.643, "beta": 107.51}, "sites": [["K", "4e", 0.2485, 0.088, 0.1132], ["Ca", "4e", 0.3389, 0.7382, 0.5857], ["N", "4e", 0.0917, 0.6644, 0.7643], ["N", "4e", 0.303, 0.5895, 0.3132], ["N", "4e", 0.4011, 0.1711, 0.567], ["H", "4e", 0.0557, 0.5921, 0.8355], ["H", "4e", 0.0462, 0.2106, 0.7732], ["H", "4e", 0.1453, 0.5902, 0.2318], ["H", "4e", 0.2477, 0.1626, 0.5658], ["H", "4e", 0.3457, 0.5088, 0.2773], ["H", "4e", 0.4468, 0.0863, 0.5638]], "relaxed_in": "r²SCAN", "starting_structure": "a calculated one from the Materials Project"}, "values": {"band_gap_eV": 3.61, "gap_type": "indirect", "valence_top_at": "zone-boundary point k = (0.5, 0, 0)", "conduction_bottom_at": "Γ", "least_direct_gap_eV": 3.68, "least_direct_gap_at": "Γ", "band_gap_with_spin_orbit_eV": 3.61}, "ground_state": {"method": "r²SCAN", "program": "dft", "energy_above_hull_meV_per_atom": 0, "band_gap_eV": 2.74, "magnetic_order": "none"}, "notes_on_the_results": {"notes": ["Spin–orbit coupling doesn't change the gap in r²SCAN on this structure, and so is taken not to change HSE06's."]}, "run_times": {"this_property": ["HSE06 single point with band energies (44 atoms, 18 k-points, bands at 4 k-points): 47 s on 16 vCPUs (AMD EPYC).", "r²SCAN+SOC single point with band energies (44 atoms, 18 k-points, with a search for the band edges over many further k-points): 23 s on 16 vCPUs (AMD EPYC).", "Together these used 19 vCPU-minutes.", "Of these, the runs added for a study of the band edges with spin–orbit coupling (methods run: r²SCAN+SOC) used 6.1 vCPU-minutes.", "A calculation may also rest on runs that weren't added for it."]}}